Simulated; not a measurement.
{"formula": "CoFe2V3(PO4)6", "space_group": "P1", "property": "magnetic ground state among collinear orders", "method": {"name": "r²SCAN+U (U = 2.3 eV on Co, 2.5 eV on Fe and 1 eV on V)", "program": "dft", "known_error": "On oxides and halides with a U in our tests, it told rightly whether a magnet has a net moment or is an antiferromagnet in 158 of 184, missed measured ordered moments by 0.3 μB on average, and gave an order to 10 of 11 that really have none. Its competing phases and elements may have used any of our builds. Put on one zero, their energies agreed within 0.13 meV per atom in nine of ten, but about one magnetic run in fifty ended in another state."}, "notes": ["The moments are spins alone, and a site's is that within a sphere whose radius is about 0.4 of its atom's shortest bond.", "A label such as Fe2 counts that element's sites, in the structure's order.", "In our tests on oxides, the gap in r²SCAN with a U missed measured ones by 0.5 eV on average, and was about as often too wide as too narrow.", "With a U, an order of the d orbitals can distort a crystal far more than it really does."], "caution": "Some of these results are doubtful; see the notes after them.", "structure": {"cell": {"a": 8.349, "b": 8.442, "c": 8.45, "alpha": 60.78, "beta": 61.08, "gamma": 61.18}, "sites": [["Co", "1a", 0, 0, 0], ["Fe", "1a", 0.3594, 0.3621, 0.3608], ["Fe", "1a", 0.8595, 0.8627, 0.8613], ["V", "1a", 0.2135, 0.2146, 0.2159], ["V", "1a", 0.5016, 0.5054, 0.5045], ["V", "1a", 0.7163, 0.7176, 0.7175], ["P", "1a", 0.105, 0.4029, 0.8163], ["P", "1a", 0.3182, 0.9012, 0.6053], ["P", "1a", 0.4017, 0.8167, 0.107], ["P", "1a", 0.6036, 0.321, 0.902], ["P", "1a", 0.8115, 0.1087, 0.4021], ["P", "1a", 0.9012, 0.6061, 0.3222], ["O", "1a", 0.0498, 0.2482, 0.84], ["O", "1a", 0.1006, 0.4458, 0.306], ["O", "1a", 0.1246, 0.9004, 0.7624], ["O", "1a", 0.1658, 0.363, 0.9821], ["O", "1a", 0.247, 0.8375, 0.0519], ["O", "1a", 0.2673, 0.4375, 0.6183], ["O", "1a", 0.3033, 0.0981, 0.4432], ["O", "1a", 0.3585, 0.9837, 0.1669], ["O", "1a", 0.3775, 0.7478, 0.5229], ["O", "1a", 0.4332, 0.6208, 0.2713], ["O", "1a", 0.4418, 0.3022, 0.1002], ["O", "1a", 0.4786, 0.8637, 0.6725], ["O", "1a", 0.52, 0.3783, 0.7485], ["O", "1a", 0.6, 0.8074, 0.9432], ["O", "1a", 0.613, 0.2706, 0.4344], ["O", "1a", 0.6669, 0.4835, 0.8645], ["O", "1a", 0.7479, 0.5197, 0.3803], ["O", "1a", 0.7622, 0.1306, 0.9027], ["O", "1a", 0.8037, 0.9435, 0.5977], ["O", "1a", 0.8378, 0.0566, 0.2455], ["O", "1a", 0.8611, 0.6705, 0.4834], ["O", "1a", 0.8977, 0.7655, 0.1324], ["O", "1a", 0.9411, 0.6002, 0.8038], ["O", "1a", 0.9794, 0.1713, 0.3611]], "relaxed_in": "r²SCAN+U (U = 2.3 eV on Co, 2.5 eV on Fe and 1 eV on V)", "starting_structure": "a calculated one from the Materials Project"}, "values": {"magnetic_order": "ferrimagnetic", "kind_of_order_is_decided_in_this_method": false, "net_moment_μB_per_formula_unit": 4.0, "magnetisation_T": 0.11, "site_moments_μB": {"Co": 2.6, "Fe2": -3.5, "Fe1": 3.54, "V3": -0.85, "V2": 0.82, "V1": 0.82}, "list_of_orders": [{"order": "spins opposed in none of the Co–Fe2 pairs at 2.83 Å, all of the V2–V3 pairs at 4.37 Å and half of the Co–Fe1 pairs at 4.96 Å", "energy_meV_per_magnetic_atom": -2.5}, {"order": "the ground state's order (spins opposed in all of the Co–Fe2 pairs at 2.83 Å, all of the V2–V3 pairs at 4.37 Å and none of the Co–Fe1 pairs at 4.96 Å)", "energy_meV_per_magnetic_atom": -2.2}, {"order": "spins opposed in none of the Co–Fe2 pairs at 2.83 Å, all of the V2–V3 pairs at 4.37 Å and none of the Co–Fe1 pairs at 4.96 Å", "energy_meV_per_magnetic_atom": -2.1}, {"order": "parallel spins", "energy_meV_per_magnetic_atom": 0}, {"order": "Co opposed to Fe and V (spins opposed in all of the Co–Fe2 pairs at 2.83 Å, none of the V2–V3 pairs at 4.37 Å and all of the Co–Fe1 pairs at 4.96 Å)", "energy_meV_per_magnetic_atom": 0.8}, {"order": "Co and Fe opposed to V", "energy_meV_per_magnetic_atom": 6.1}, {"order": "Co and V opposed to Fe (spins opposed in all of the Co–Fe2 pairs at 2.83 Å, none of the V2–V3 pairs at 4.37 Å and all of the Co–Fe1 pairs at 4.96 Å)", "energy_meV_per_magnetic_atom": 6.6}]}, "ground_state": {"method": "r²SCAN+U", "program": "dft", "energy_above_hull_meV_per_atom": 41}, "notes_on_the_results": {"notes": ["By their coarse meshes of k-points, the list's energies can be several meV off.", "The crystal's relaxation began in space group R3 with 36 atoms in the primitive cell, and didn't keep that symmetry.", "The magnetic order is undecided, since the lowest states are too close to rank with confidence. One of them has opposed spins and no net moment, and the values are for another. Spins are opposed in all of the Co–Fe2 pairs at 2.84 Å and in none of the Fe1–V2 pairs at 2.93 Å.", "No state is clearly lower than this one, of those found from 65 collinear starts. The list's distances and energies, per Co or Fe or V atom, are from rougher runs with fewer k-points, on the structure relaxed from parallel spins. With the two compared states relaxed and with the full k-points, this state lies 2.5 meV per Co or Fe or V atom below parallel spins. The gap depends on the order: in r²SCAN+U and on the same k-points, another state, with opposed spins and no net moment, has a gap that is 0.14 eV narrower. The list leaves out further states, from −1.8 up.", "The electrons with a U may settle in several states, and this is the lowest that a search found in this cell. The orbitals with a U have less symmetry than the starting structure, and the atoms were free to follow. A run that starts from free atoms' orbitals, with high parallel spins, ends instead in a metal. That lies 20 meV per atom above the lowest state that a search of the orbitals finds, with both on a starting guess that a learned potential had relaxed and DFT hadn't."]}}